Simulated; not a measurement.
{"formula": "Nb3SnB2", "space_group": "P6_3/mmc", "property": "Mössbauer parameters", "of": {"nucleus": "119Sn"}, "method": {"name": "r²SCAN", "program": "dft", "known_error": "In our tests its isomer shifts missed 27 measured ones by 0.12 mm/s on average, and its splittings were typically a quarter off, and too large for tin(II)."}, "notes": ["The parameters are for atoms at rest. Velocities are for the γ ray of 23.87 keV. The splitting has the sign of eQVzz, for the excited level's tabulated quadrupole moment Q of −132 mb (Stone, IAEA, INDC(NDS)-0833, 2021).", "The isomer shift is against CaSnO₃ or SnO₂, from the density at the nucleus by a straight line that is fitted to the measured shifts of 27 sites. How well it ranks similar crystals hasn't been tested.", "Spin–orbit coupling is left out, which can move the gradients at and beside Sn. In our tests it moved some heavy elements' by next to nothing, and Bi's in Bi₂Se₃ by over half."], "values": {"sites": {"Sn": {"isomer_shift_mm_per_s": 1.93, "quadrupole_splitting_mm_per_s": 2.22, "Vzz_1e21_V_per_m2": -26.8, "asymmetry": 0, "Vzz_axis": "along c"}}}, "structure": {"cell": {"a": 3.288, "c": 19.246}, "sites": [["Nb", "2a", 0, 0, 0], ["Nb", "4f", "1/3", "2/3", 0.1317], ["Sn", "2b", 0, 0, 0.25], ["B", "4f", "1/3", "2/3", 0.5699]], "relaxed_in": "r²SCAN", "starting_structure": "a calculated one from the Open Quantum Materials Database"}, "ground_state": {"method": "r²SCAN", "program": "dft", "energy_above_hull_meV_per_atom": 60, "magnetic_order": "none"}, "notes_on_the_results": {"notes": ["By Löwdin's projections, Sn's valence shell holds 1.35 s and 2.71 p electrons, of which the p orbital along the axis of Vzz holds 1.11 electrons, and the two across it 0.80 each on average. These counts move charge from anions to cations, so they compare only between sites with like neighbours, and to about 0.03 electron. In our tests such counts followed large changes of a gradient, but not always those of about 10%. In a few test crystals an s electron was worth about +3.6 mm/s of shift, and a p electron −0.4."]}, "run_times": {"this_property": ["r²SCAN single point with electric field gradients (12 atoms, 1,444 k-points): 10 s on 16 vCPUs (Intel Xeon).", "r²SCAN single point with electric field gradients (12 atoms, 675 k-points): 9 s on 4 vCPUs (AMD EPYC).", "r²SCAN single point (12 atoms, 675 k-points): 12 s on 4 vCPUs (AMD EPYC).", "Together these used 4.1 vCPU-minutes."]}}